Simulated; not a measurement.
{"formula": "LuPd", "space_group": "Pm-3m", "property": "relaxed structure and ground state", "method": {"name": "PBE+D3", "program": "dft", "in_general": "The crystal is relaxed with density functional theory in a plane-wave PAW code, using PBE+D3, with spin. That is PBE, a GGA functional, with the D3(BJ) correction for dispersion forces. DFT starts from a learned potential's guess (PET-MAD or PET-OMat) where that lies near the starting structure, and from the starting structure too where the guess goes far. A few collinear magnetic orders are tried wherever a moment survives, and the relaxation keeps the starting symmetry unless such an order lowers it. All this is at 0 K, for perfectly ordered crystals, without zero-point energy, spin–orbit coupling or a Hubbard U."}, "values": {"volume_Å3_per_atom": 19.65, "density_g_per_cm3": 11.89, "formation_energy_eV_per_atom": -0.904, "band_gap_eV": 0.0, "magnetic_order": "none"}, "structure": {"cell": {"a": 3.4}, "sites": [["Lu", "1a", 0, 0, 0], ["Pd", "1b", 0.5, 0.5, 0.5]], "relaxed_in": "PBE+D3", "starting_structure": "a measured one from the Crystallography Open Database", "before_relaxation": {"space_group": "Pm-3m", "cell": {"a": 3.422}, "sites": [["Lu", "1a", 0, 0, 0], ["Pd", "1b", 0.5, 0.5, 0.5]]}}, "measured": ["Measured at an unlisted temperature: a = 3.422 Å (Walter and Wohlleben, Physical Review B 35, 3576, 1987; COD 1523057). The relaxed volume is 1.9% smaller."], "notes_on_the_results": {"notes": ["Relaxed LuPd: space group Pm-3m, 2 atoms in the primitive cell, 19.65 Å³ per atom, 11.89 g/cm³", "Neighbours: Lu has 8 Pd at 2.94 Å and 6 Lu at 3.40 Å. Pd has 8 Lu at 2.94 Å and 6 Pd at 3.40 Å.", "Formation energy: −0.904 eV per atom, from hcp Lu (space group P6_3/mmc) and fcc Pd (space group Fm-3m).", "Magnetism: no moments. No lower state came from starting with parallel spins.", "Band gap (PBE+D3): none, so it is a metal. The density of states at the Fermi level, averaged over about 0.1 eV, is 0.55 per eV per atom."]}, "run_times": {"this_calculation": ["PBE+D3 single point, 4 runs (2 atoms): from 2 s (256 k-points, spin-polarised) to 3 s (1,372 k-points, spin-polarised, light settings) on 4 vCPUs (AMD EPYC), summing to 10 s.", "PBE+D3 relaxation, 2 runs (2 atoms, 5 steps): 4 s (2,916 k-points) and 6 s (5,488 k-points) on 4 vCPUs (AMD EPYC).", "PBE+D3 single point with band energies (2 atoms, 1,024 k-points, bands at 190 k-points): 3 s on 4 vCPUs (AMD EPYC).", "s-dftd3, D3 dispersion energies at several volumes (2 atoms): 1 s on 4 vCPUs (Intel Xeon).", "Together these used 96 vCPU-seconds."]}}